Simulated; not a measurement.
{"formula": "CdSe", "space_group": "P6_3mc", "property": "large polarons", "method": {"name": "r²SCAN+rVV10, by Fröhlich's model and Feynman's solution of it, from the band masses, the Born charges and the vibrations at Γ, with the response to a field in r²SCAN", "program": "dft", "known_error": "In our tests on six simple semiconductors and halides, the electrons' coupling lay within 20% of the value that follows from measurements in five (listed by Devreese, arXiv:cond-mat/0004497) and was half of it in CuCl (whose measured phonon we took from memory), and holes, edges of d or f bands and compounds of Pb, Bi or Po weren't tested."}, "notes": ["Spin–orbit coupling is left out. Where an edge is made of the levels of Se, other than s levels, it can change that carrier's mass severalfold, and the other values change with the mass.", "Masses are in electron masses, at the polar phonons' energy from each band edge, and α is the Fröhlich coupling. The model leaves out short-range forces, which can trap a carrier whatever its α.", "The remaining notes are on the crystal's structure and ground state.", "A crystal with this formula and space group has been made, but this one began from another, predicted structure, and needn't have the same arrangement of atoms."], "caution": "Some of these results are doubtful; see the notes after them.", "structure": {"cell": {"a": 4.316, "c": 14.088}, "sites": [["Cd", "2a", 0, 0, 0], ["Cd", "2b", "1/3", "2/3", 0.2502], ["Se", "2a", 0, 0, 0.1876], ["Se", "2b", "1/3", "2/3", 0.4379]], "relaxed_in": "r²SCAN+rVV10", "starting_structure": "a calculated one from the Open Quantum Materials Database"}, "values": {"electron_frohlich_coupling": 0.373, "electron_polaron_binding_meV": 9.6, "electron_polaron_mass_m_e": 0.1, "hole_frohlich_coupling": 0.996, "hole_polaron_binding_meV": 26, "hole_polaron_mass_m_e": 1.3, "mean_longitudinal_polar_phonon_meV": 26}, "ground_state": {"method": "r²SCAN+rVV10", "program": "dft", "energy_above_hull_meV_per_atom": 0, "magnetic_order": "none"}, "notes_on_the_results": {"notes": ["ε∞ is 6.44 and ε₀ is 9.73, and 1/ε∞ − 1/ε₀, as a mean over directions, is 0.0524. The longitudinal polar modes that screen most lie at about 26 meV.", "Electrons, at Γ: the conductivity mass is 0.097, and α uses ⟨√m⟩² = 0.095. Summed over the polar modes, α is 0.37, and with a mean phonon of 26 meV the length √(ħ/2mω) is 39.7 Å. The polaron is bound by 9.6 meV, and its mass is 0.10.", "Holes, at Γ: the conductivity mass is 1.1, and α uses ⟨√m⟩² = 0.68, over 3 bands. Summed over the polar modes, α is 1.00, and with a mean phonon of 26 meV the length √(ħ/2mω) is 14.9 Å. The polaron is bound by 25.8 meV, and its mass is 1.3. By direction and band, the masses run from about 0.092 to 1.5 or more, so one mass stands for them only roughly.", "Each band within 0.12 eV of an edge is calculated out to 0.4 Å⁻¹ from it, and interpolated smoothly between the calculated directions. The conductivity mass is from the carriers' mean squared speed in those bands, by Boltzmann's weights. Their kT is set to two fifths of the phonons' energy, so that a parabolic band's current would be carried at that energy.", "For the coupling and the range of masses, a band is taken as a parabola in each direction, which understates α and the polaron's mass where it flattens further out. Where it doesn't reach the phonons' energy, the parabola is fitted where it comes nearest to that, and is rough. In the coupling, a split-off band counts by its Boltzmann factor at 300 K, or is left out if it's over 0.04 eV away and flat in some direction. A polaron's mass is the conductivity mass times the factor that Feynman's whole solution gives for the ellipsoid that best fits its band.", "With so narrow a calculated gap, ε∞ and a light band's mass can be far off, and the polarons' values with them.", "The remaining notes are on the crystal's structure and ground state.", "At its size, the gap in r²SCAN+rVV10 is typically 20 to 40% too narrow, by our tests, and can be under half the real one."]}, "run_times": {"this_property": ["r²SCAN+rVV10 finite-difference Γ-point phonons with their ground state (8 atoms, 147 k-points): 3.6 min on 16 vCPUs (Intel Xeon).", "r²SCAN DFPT permittivity and Born charges with their ground state, 2 runs (8 atoms): 78 s (147 k-points, 400-point k-mesh for the field's response in a reduced basis) and 3.8 min (576 k-points, 1,944-point k-mesh for the field's response in a reduced basis) on 16 vCPUs (AMD EPYC).", "r²SCAN+rVV10 single point with band energies (8 atoms, 54 k-points, bands at 42 k-points): 20 s on 4 vCPUs (AMD EPYC).", "Together these used 2.3 vCPU-hours."]}}